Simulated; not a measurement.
{"formula": "Fr2PuO5", "space_group": "P4/mmm", "property": "band gap", "method": {"name": "HSE06, without phonons or spin–orbit coupling, but for the values that name the coupling", "program": "dft", "known_error": "In our three tests on gaps that end in an empty f level, HSE06 without spin–orbit coupling lay 0 to 1.1 eV above the measured optical gap."}, "notes": ["The change that spin–orbit coupling makes to the gap is from HSE06 made self-consistent with it.", "The remaining notes are on the crystal's structure and ground state.", "Nearly all the compounds of Fr from which the hull is built are copies of like elements' compounds, so a missing competing phase is likelier than usual."], "structure": {"cell": {"a": 6.739, "c": 4.324}, "sites": [["Fr", "2e", 0, 0.5, 0.5], ["Pu", "1a", 0, 0, 0], ["O", "1b", 0, 0, 0.5], ["O", "4j", 0.1959, 0.1959, 0]], "relaxed_in": "r²SCAN+rVV10", "starting_structure": "a guess, made by putting other elements into another crystal's structure, with its cell estimated from like compounds, by learned potentials and a fit to DFT's volumes"}, "values": {"band_gap_eV": 2.2, "gap_type": "indirect", "valence_top_at": "X", "conduction_bottom_at": "Z", "least_direct_gap_eV": 2.24, "least_direct_gap_at": "X", "band_gap_with_spin_orbit_eV": 1.52, "least_direct_gap_with_spin_orbit_eV": 1.7}, "ground_state": {"method": "r²SCAN+rVV10", "program": "dft", "energy_above_hull_meV_per_atom": 87, "band_gap_eV": 0.43, "band_gap_with_spin_orbit_eV": 0.0, "magnetic_order": "none"}, "notes_on_the_results": {"notes": ["The remaining notes are on the crystal's structure and ground state.", "Spin–orbit coupling takes the ground state's density of states at the Fermi level from 0.00 to 0.73 per eV per atom."]}, "run_times": {"this_property": ["HSE06 single point with band energies (8 atoms, 108 k-points, bands at 4 k-points): 6.8 min on 16 vCPUs (Intel Xeon).", "HSE06 single point (8 atoms, 64 k-points): 81 s on 16 vCPUs (Intel Xeon).", "HSE06+SOC single point (8 atoms, 64 k-points): 43 min on 32 vCPUs (Intel Xeon).", "Together these used 25 vCPU-hours."]}}